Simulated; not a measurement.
{"property": "hyperfine couplings of a paramagnetic defect, as ESR and ENDOR would see them", "host": "monoclinic HfO₂", "formula": "HfO2", "defect": "N on a site of O next to an interstitial Li", "symbol": "N_O–Li_i", "charge": 1, "spin_S": "1/2", "lies_on": "site 2 of O's 2 kinds (3 Hf at a mean 2.08 Å in the crystal)", "method": "Every coupling is calculated by DFT, and not measured, in the plane-wave PAW program VASP 6.6.1 (a patched build), with the tensors as in Szász, Hornos, Marsman and Gali (Phys. Rev. B 88, 075202). Each is under its method's name: the screened hybrid HSE06; DD-PBE0, an unscreened hybrid with a share of 1/ε∞ = 0.22 of exact exchange (with ε∞ from r²SCAN in our DFT code); the meta-GGA r²SCAN; or the GGA PBEsol. With less exact exchange a trapped carrier tends to spread further. The cell has 144 sites, on r²SCAN's lattice from our DFT code, with the Γ point alone, a cutoff of 435 eV and the PAW files Hf_sv, Li_sv_GW, N and O. The starting structure and the spin came from an earlier search over sites, shapes and spins, in r²SCAN and HSE06 in our DFT code. HSE06 relaxed it at that spin, aiming at forces under 0.05 eV/Å. Each method was then made self-consistent at that one structure and spin, from HSE06's orbitals. The contact term includes VASP's perturbative term for the core's polarisation at N and O, which VASP finds with a GGA's potential in every method. It leaves out the frozen core's polarisation at Hf. No quadrupole coupling is given for Hf, as the field gradient there depends too much on the PAW file or on spin–orbit coupling. The calculation is scalar-relativistic, with no spin–orbit coupling, and so has no g shift and no orbital term. It has no vibrations either. Nuclear spins, moments and abundances are from EasySpin's table, after Stone (IAEA INDC(NDS)-0658 and 0650).", "lab_check": "For nuclei other than transition-metal guests' own, the method passed its check against 73 measured couplings of 45 centres: HSE06's median error in a coupling's size was 7%, with 65 within 30%. DD-PBE0's was 7%, r²SCAN's 10% and PBEsol's 19%. HSE06's median error in 16 measured quadrupole couplings' sizes was 8%, and 58 of 71 centres had the point group of their source's model. Signs weren't checked, and many of the measured values were read from abstracts or from others' tables. Another 8 measured centres have no finished calculation.", "known_error": "In tests in HSE06 on a few centres, the largest coupling of the atom with the most spin changed by up to 7% in a cell twice as large (5 centres, in SiC, AlN, Si₃N₄ and HfO₂), by up to 3% with a higher cutoff and finer grids (9 centres), and by under 1% when relaxed further (10). In the first two of those tests, weaker couplings changed by up to 11% and 6%. All of those were at the Γ point. For five more centres in smaller cells of InGaZnO₄, In₂O₃ and ZnO, three of them at a mean-value point, the higher cutoff and finer grids changed none by over 4%. In narrower gaps the spin reaches further, and the errors are larger: for Se⁺ in Si, in PBEsol, 512 sites on a mesh changed the nearest Si's coupling by about 20%, and a weaker one by over a factor of two. Each PAW file was tested on a few small radicals or free ions, against all-electron X2C in PySCF in the same functional, with the coupling's operator by our own code. Each isotope below has VASP's error in a for the worst test with s-like spin, and for the worst with pure p or d spin, whose a comes from polarisation alone, where there was such a test. Those errors are percentages of the all-electron HSE06 value, and a positive one lies on the side away from zero. With p or d spin, much of r²SCAN's and PBEsol's difference from HSE06 in a is this error in the core's treatment, so b and the atoms' spins compare the functionals more fairly. The field gradients weren't tested in that way. Quadrupole couplings of B, Zn, Ga, Ge and In may be somewhat off. Searching 61 defects again, with three times the random moves, found a lower state at 7 of their 183 stable charges (4%).", "definitions": "Couplings are for H = S·A·I, with the state's whole spin S, and include the sign of the isotope's magnetic moment. The isotropic part a is the contact term. The axial part b is half of the dipolar principal value of largest size, so an axial tensor has a + 2b along its axis and a − b across it. At g = 2, 28.0 MHz splits a line by 1 mT. Vzz is the electric field gradient's principal value of largest size, and η is |Vxx − Vyy|/|Vzz|. In the methods other than HSE06, b and Vzz are from the principal values whose axes lie nearest to HSE06's. An atom's spin is the net spin, in electrons, of all the space that is nearer to it than to any other atom, so a vacancy's is shared among its neighbours. The parts by angular momentum are those within its PAW sphere, which misses much of a diffuse orbital and can take in some of a neighbour's. Places are in Å from the defect's middle. They and the axes are in the Cartesian frame of the primitive cell below. A small v is a vacancy.", "notes": ["In the search this charge was never the lowest, at any Fermi level in the gap, so it would be seen only out of equilibrium, as after light or irradiation.", "The quadrupole coupling of Li may be somewhat too large. "], "structure_in_HSE06": {"in_words": "One N lies on a 3-fold site of O, with 1 Li at 2.11 Å, 3 Hf at 2.14 to 2.22 Å and 3 O at 2.61 to 2.67 Å. One Li lies between the sites, with 4 O at 1.81 to 2.27 Å, 1 N at 2.11 Å and 3 Hf at 2.46 to 2.75 Å. Those two atoms are 2.11 Å apart.", "atoms_as_element_x_y_z_spin": ["N -0.25 0.23 -1.00 0.84", "Li 0.25 -0.23 1.00 0.00", "O -0.76 1.16 1.58 0.00", "O -0.16 -1.37 2.44 0.00", "O 2.03 0.61 0.60 0.01", "Hf -1.52 1.83 -0.36 0.00", "Hf 1.59 -0.89 -0.95 -0.01", "Hf -1.02 -0.38 -2.99 0.00", "O 0.26 -2.22 -0.08 0.04", "O -2.60 0.76 -2.00 0.01", "Hf -2.02 -0.36 2.30 0.00", "O 0.73 -1.50 -2.76 0.00", "Hf 1.00 2.28 1.82 0.00", "O 1.64 0.77 3.19 0.00", "O 0.25 2.84 -0.10 0.03", "O 0.14 1.13 -3.68 0.02", "O 2.60 -1.87 0.78 0.00", "O -2.10 -1.90 -1.78 0.02", "Hf 1.02 -2.98 1.78 0.00"]}, "spin_on_all_atoms_by_element": {"HSE06": {"Hf": 0.0, "Li": 0.0, "N": 0.84, "O": 0.15}, "DD-PBE0": {"Hf": 0.0, "Li": 0.0, "N": 0.84, "O": 0.16}, "r²SCAN": {"Hf": -0.01, "Li": 0.0, "N": 0.82, "O": 0.18}, "PBEsol": {"Hf": 0.01, "Li": 0.0, "N": 0.76, "O": 0.23}}, "isotopes": {"¹⁴N": {"I": "1", "γ/2π_MHz/T": 3.078, "Q_barn": 0.02044, "natural_abundance_percent": 99.632, "tests_on_radicals": {"with s-like spin": {"all_electron_a_in_HSE06_MHz": 127, "VASP's_error_percent": {"HSE06": 2, "r²SCAN": 13, "PBEsol": 5}}, "with pure p spin": {"all_electron_a_in_HSE06_MHz": 26.2, "VASP's_error_percent": {"HSE06": 6, "r²SCAN": 67, "PBEsol": 22}}, "VASP's_error_in_b_in_HSE06_percent": 3}}, "⁷Li": {"I": "3/2", "γ/2π_MHz/T": 16.548, "Q_barn": -0.04, "natural_abundance_percent": 92.41, "tests_on_radicals": {"with s-like spin": {"all_electron_a_in_HSE06_MHz": 385, "VASP's_error_percent": {"HSE06": -5, "r²SCAN": -7, "PBEsol": -4}}}}, "¹⁷O": {"I": "5/2", "γ/2π_MHz/T": -5.774, "Q_barn": -0.0256, "natural_abundance_percent": 0.038, "tests_on_radicals": {"with s-like spin": {"all_electron_a_in_HSE06_MHz": -275, "VASP's_error_percent": {"HSE06": 3, "r²SCAN": 15, "PBEsol": 6}}, "with pure p spin": {"all_electron_a_in_HSE06_MHz": -58.8, "VASP's_error_percent": {"HSE06": 5, "r²SCAN": 69, "PBEsol": 19}}, "VASP's_error_in_b_in_HSE06_percent": 2}}, "¹⁷⁷Hf": {"I": "7/2", "γ/2π_MHz/T": 1.728, "Q_barn": 3.37, "natural_abundance_percent": 18.6, "tests_on_radicals": {"with pure d spin": "none", "with s-like spin": {"all_electron_a_in_HSE06_MHz": 511, "VASP's_error_percent": {"HSE06": 10, "r²SCAN": 10, "PBEsol": 12}}, "VASP's_error_in_b_in_HSE06_percent": -7}}}, "about_the_shells": "No symmetry was imposed on the runs. The approximate point group has those of the crystal's operations that keep the nearby atoms within 0.07 Å (0.2 Å in a flexible network, if its bonds match), and the main spins and their couplings within 15%, in HSE06 or on a mesh if one was run. Spins and tensors are averaged over it, since the supercell and its k-point often have less symmetry than the defect. Where they split like nuclei by more than that, the group found is too low. A shell is the nuclei of one element that lie about as far from the defect's middle and whose principal values match within about 5% of the largest, by symmetry or by chance. Its values are their mean, and its place, neighbours and axis are those of one of them. Only the defect's own atoms, those with the most spin and the most strongly coupled are given, and none that lies nearly as close to the defect's image in the next cell. The values are for one frozen structure, whose spin can be gathered on fewer atoms than ESR finds. A real centre that hops or tunnels between like distortions shows their average, and one on another of the host's sites may differ.", "approximate_point_group": "C1", "shells": [{"nucleus": "¹⁴N", "count": 1, "role": "the defect's own and the one with the most spin in HSE06", "place_Å": "-0.25 0.23 -1.00", "neighbours": "1 Li at 2.11 Å and 3 Hf at 2.14 to 2.22 Å", "spin_on_each_atom": {"HSE06": 0.844, "DD-PBE0": 0.838, "r²SCAN": 0.825, "PBEsol": 0.757}, "spin_in_its_sphere_in_HSE06": {"s": 0.017, "p": 0.523}, "isotropic_a_MHz": {"HSE06": 18.8, "DD-PBE0": 18.1, "r²SCAN": 43.5, "PBEsol": 15.1}, "core's_part_of_a_in_HSE06_MHz": -36.6, "axial_b_MHz": {"HSE06": 36.8, "DD-PBE0": 36.6, "r²SCAN": 36.7, "PBEsol": 32.8}, "principal_values_in_HSE06_MHz": [92.3, -18.2, -17.7], "axis_of_b_in_HSE06": "0.58 0.78 -0.25", "quadrupole_coupling_eQVzz/h_MHz": {"HSE06": 6.3, "DD-PBE0": 6.3, "r²SCAN": 6.21, "PBEsol": 5.87}, "η_in_HSE06": 0.08}, {"nucleus": "⁷Li", "count": 1, "role": "the defect's own", "place_Å": "0.25 -0.23 1.00", "from_the_nearest_atom_with_the_most_spin_Å": 2.11, "neighbours": "4 O at 1.81 to 2.27 Å, 1 N at 2.11 Å and 3 Hf at 2.46 to 2.75 Å", "spin_on_each_atom": {"HSE06": 0.002, "DD-PBE0": 0.002, "r²SCAN": 0.001, "PBEsol": 0.002}, "isotropic_a_MHz": {"HSE06": -1.19, "DD-PBE0": -1.17, "PBEsol": -1.34}, "axial_b_MHz": {"HSE06": 2.33, "DD-PBE0": 2.31, "r²SCAN": 2.23, "PBEsol": 2.04}, "principal_values_in_HSE06_MHz": [-3.82, 3.46, -3.22], "axis_of_b_in_HSE06": "0.32 -0.15 0.94", "quadrupole_coupling_eQVzz/h_MHz": {"HSE06": 0.24, "DD-PBE0": 0.24, "r²SCAN": 0.24, "PBEsol": 0.22}, "η_in_HSE06": 0.68}, {"nucleus": "¹⁷O", "count": 1, "place_Å": "0.26 -2.22 -0.08", "from_the_nearest_atom_with_the_most_spin_Å": 2.67, "neighbours": "3 Hf at 2.07 to 2.15 Å and 1 Li at 2.27 Å", "spin_on_each_atom": {"HSE06": 0.038, "DD-PBE0": 0.039, "r²SCAN": 0.042, "PBEsol": 0.053}, "spin_in_its_sphere_in_HSE06": {"s": 0.002, "p": 0.032}, "isotropic_a_MHz": {"HSE06": -14.4, "DD-PBE0": -14.1, "r²SCAN": -16.3, "PBEsol": -12.1}, "core's_part_of_a_in_HSE06_MHz": 5.2, "axial_b_MHz": {"HSE06": -6.49, "DD-PBE0": -6.64, "r²SCAN": -7.27, "PBEsol": -8.41}, "principal_values_in_HSE06_MHz": [-27.4, -7.99, -7.8], "axis_of_b_in_HSE06": "-0.40 0.91 -0.14", "quadrupole_coupling_eQVzz/h_MHz": {"HSE06": -1.24, "DD-PBE0": -1.24, "r²SCAN": -1.21, "PBEsol": -1.32}, "η_in_HSE06": 0.3}, {"nucleus": "¹⁷O", "count": 1, "place_Å": "0.25 2.84 -0.10", "from_the_nearest_atom_with_the_most_spin_Å": 2.81, "neighbours": "3 Hf at 2.05 to 2.14 Å", "spin_on_each_atom": {"HSE06": 0.032, "DD-PBE0": 0.033, "r²SCAN": 0.038, "PBEsol": 0.048}, "spin_in_its_sphere_in_HSE06": {"s": 0.001, "p": 0.026}, "isotropic_a_MHz": {"HSE06": -8.7, "DD-PBE0": -8.5, "r²SCAN": -11.1, "PBEsol": -7.37}, "core's_part_of_a_in_HSE06_MHz": 4.31, "axial_b_MHz": {"HSE06": -5.36, "DD-PBE0": -5.51, "r²SCAN": -6.33, "PBEsol": -7.53}, "principal_values_in_HSE06_MHz": [-19.4, -3.44, -3.24], "axis_of_b_in_HSE06": "-0.22 0.85 0.48", "quadrupole_coupling_eQVzz/h_MHz": {"HSE06": 0.72, "DD-PBE0": 0.7, "r²SCAN": 0.66, "PBEsol": 0.69}, "η_in_HSE06": 0.77}, {"nucleus": "¹⁷⁷Hf", "count": 1, "place_Å": "1.59 -0.89 -0.95", "from_the_nearest_atom_with_the_most_spin_Å": 2.15, "neighbours": "6 O at 2.07 to 2.23 Å, 1 N at 2.15 Å and 1 Li at 2.46 Å", "spin_on_each_atom": {"HSE06": -0.005, "DD-PBE0": -0.005, "r²SCAN": -0.007, "PBEsol": -0.004}, "spin_in_its_sphere_in_HSE06": {"p": -0.001, "d": -0.008}, "isotropic_a_MHz": {"HSE06": -16.5, "DD-PBE0": -16.2, "r²SCAN": -19.6, "PBEsol": -14.2}, "axial_b_MHz": {"HSE06": -0.85, "DD-PBE0": -0.83, "r²SCAN": -0.9, "PBEsol": -0.67}, "principal_values_in_HSE06_MHz": [-18.2, -16.2, -15.2], "axis_of_b_in_HSE06": "0.81 -0.30 -0.50"}, {"nucleus": "¹⁷O", "count": 1, "place_Å": "0.14 1.13 -3.68", "from_the_nearest_atom_with_the_most_spin_Å": 2.86, "neighbours": "3 Hf at 2.03 to 2.16 Å", "spin_on_each_atom": {"HSE06": 0.022, "DD-PBE0": 0.022, "r²SCAN": 0.025, "PBEsol": 0.031}, "spin_in_its_sphere_in_HSE06": {"s": 0.001, "p": 0.019}, "isotropic_a_MHz": {"HSE06": -7.99, "DD-PBE0": -7.84, "r²SCAN": -9.2, "PBEsol": -7.11}, "core's_part_of_a_in_HSE06_MHz": 3.05, "axial_b_MHz": {"HSE06": -3.88, "DD-PBE0": -3.97, "r²SCAN": -4.41, "PBEsol": -5.05}, "principal_values_in_HSE06_MHz": [-15.8, -4.23, -3.98], "axis_of_b_in_HSE06": "-0.16 0.05 0.99", "quadrupole_coupling_eQVzz/h_MHz": {"HSE06": 0.88, "DD-PBE0": 0.85, "r²SCAN": 0.73, "PBEsol": 0.69}, "η_in_HSE06": 0.82}, {"nucleus": "¹⁷⁷Hf", "count": 1, "place_Å": "-1.52 1.83 -0.36", "from_the_nearest_atom_with_the_most_spin_Å": 2.14, "neighbours": "6 O at 2.05 to 2.24 Å and 1 N at 2.14 Å", "spin_on_each_atom": {"HSE06": 0.004, "DD-PBE0": 0.004, "r²SCAN": 0.002, "PBEsol": 0.005}, "spin_in_its_sphere_in_HSE06": {"d": -0.001}, "isotropic_a_MHz": {"HSE06": -12.2, "DD-PBE0": -11.7, "r²SCAN": -14.6, "PBEsol": -8.75}, "axial_b_MHz": {"HSE06": 1.59, "DD-PBE0": 1.59, "r²SCAN": 1.52, "PBEsol": 1.42}, "principal_values_in_HSE06_MHz": [-14.3, -13.2, -8.98], "axis_of_b_in_HSE06": "-0.69 -0.20 0.70"}, {"nucleus": "¹⁷⁷Hf", "count": 1, "place_Å": "-1.02 -0.38 -2.99", "from_the_nearest_atom_with_the_most_spin_Å": 2.22, "neighbours": "6 O at 2.03 to 2.25 Å and 1 N at 2.22 Å", "spin_on_each_atom": {"HSE06": -0.003, "DD-PBE0": -0.003, "r²SCAN": -0.004, "PBEsol": -0.002}, "spin_in_its_sphere_in_HSE06": {"d": -0.005}, "isotropic_a_MHz": {"HSE06": -11.0, "DD-PBE0": -10.7, "r²SCAN": -12.7, "PBEsol": -9.13}, "axial_b_MHz": {"HSE06": 0.75, "DD-PBE0": 0.75, "r²SCAN": 0.72, "PBEsol": 0.72}, "principal_values_in_HSE06_MHz": [-12.4, -11.1, -9.47]}], "agreement_between_methods": {"about": "Each is against HSE06. The overlap is 1 − Σ|s − s′|/Σ(|s| + |s′|) over all atoms, and is 1 where their spins are the same. The counts and the mean are over the shells above that have a principal value of 5 MHz or more in HSE06, and the mean is of the changes' sizes, in the principal value whose axis lies nearest to that of HSE06's largest. DD-PBE0 has nearly HSE06's share of exact exchange in this host, so their agreement is little test.", "DD-PBE0": {"overlap_of_the_atoms'_spins": 0.99, "shells_with_the_same_sign_of_a": "7 of 7", "same_strongest_shell": true, "mean_change_in_the_largest_principal_value_percent": 1}, "r²SCAN": {"overlap_of_the_atoms'_spins": 0.97, "shells_with_the_same_sign_of_a": "7 of 7", "same_strongest_shell": true, "mean_change_in_the_largest_principal_value_percent": 18}, "PBEsol": {"overlap_of_the_atoms'_spins": 0.91, "shells_with_the_same_sign_of_a": "7 of 7", "same_strongest_shell": true, "mean_change_in_the_largest_principal_value_percent": 14}}, "host_crystal": {"space_group": "P2_1/c", "primitive_cell_Å": ["5.1136 0.0000 -0.0068", "0.0000 5.1816 0.0000", "-0.8647 0.0000 5.2237"], "supercell_matrix": [[-1, 2, -1], [1, 2, 1], [2, -1, -1]], "nearest_image_Å": 12.4}, "run_times": ["a rough start in PBEsol or PBEsol+U, an HSE06 relaxation, and the couplings in HSE06 and then in the three other methods, in VASP (145 atoms): 5,005 s on 16 vCPUs (Intel Xeon)."]}